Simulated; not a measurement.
{"film": "TiN", "face": "TiN(100)", "precursor": "Ti(C6H6)2", "co_reactants": ["H2", "NH3"], "abbreviations": {"C6H6": "benzene, C6H6"}, "about": "A calculated cycle of thermal atomic layer deposition (ALD), in growth on one face of the film itself, so it says nothing of nucleation on another material. Its values are calculated, and use a measurement only where they say so. The precursor and the process may never have been tried, and volatility wasn't calculated. * marks an adsorbed species, (g) a gas and (s) a solid. Formulas show which atoms are joined, and no multiple bonds.", "caveat": "In rev-vdW-DF2's tests of this slab with Cl, CO and an adatom, a finer k-mesh than the energies' moved an energy of adsorption by up to 0.03 eV (1.4%), a wider cell (where the site was the same) by 0.010 eV (0.5%), and more held layers by 0.12 eV (6.2%), where the percentages are of those energies' mean size. Its low work function can bring the program's warning of density in the vacuum, but 7.5 Å more vacuum moved the energies of NH₃, NH₂ and Br by under 0.001 eV (0.1% of their binding). Vibrations are taken on a rigid slab, so by the reduced mass the stretch of a bond to one of its N, other than H's, can be a quarter or more too low.", "series": ["Thermal ALD on TiN(100) with H2 and then NH3, in which the metal's precursor changes", "Thermal ALD on TiN(100) from Ti(C6H6)2, in which the co-reactant changes", "Thermal ALD from Ti(C6H6)2 and H2 and then NH3, in which the film or its face changes"], "conditions": "Ti(C6H6)2 at 10 Pa for 2 s, then H2 at 100 Pa for 10 s, then NH3 at 100 Pa for 10 s, each followed by 5 s in vacuum.", "method": {"slab": "The slab was cut from the crystal at rev-vdW-DF2's lattice (a = 4.230 Å), and is 6.4 Å thick, with its lowest 50% of atoms held and N and Ti outermost. In rev-vdW-DF2 it had the lowest surface energy of 6 endings with the film's own formula, of 6 low-index faces that aren't polar, each in its smallest cell.", "dft": "Plane-wave PAW DFT in our DFT code. Each adsorbed fragment and each step was calculated alone on a slab about 11 to 14 Å wide. Learned potentials proposed poses and paths, and rev-vdW-DF2 gave the structures and the adsorbates' harmonic vibrations. r²SCAN+rVV10, optB88-vdW and RPBE are single points on those. optB88-vdW is close kin to rev-vdW-DF2, so their agreement shows little. RPBE has no dispersion, and can leave a molecule unbound on those structures, which acts as a false barrier to its landing, so its kinetics means little for bulky precursors.", "network": "The steps were listed by rule: the loss of each ligand, the scissions of small fragments, chosen transfers of H and of ligands, and the ways to volatile products. A step outside that list may be faster. A metal complex or silane that any of our cycles doses is taken only in the pose in which it lands, even where a step makes it on the face. Some have a form that is lower by 0.2 to about 2 eV, so such a step can be far too slow. A larger ligand breaks down only by the one or two routes that a rough search with the learned potential PET-MAD found easiest, and takes H in one order. That choice matters: for one Ru precursor, adding other cycles' carbon fragments cut the growth 7 to 600 times, and the precursor's own deposition thousands of times. On a nitride the metal can also take one NH3, or a fragment of it, which may have fewer H as ligands leave. It keeps that while its other ligands leave in one assumed order. The metal and its N then join a nitride as at a kink, bare or with one adsorbed O, or in the further run with one halogen, and nitrides can grow in every run. No N bridges two adsorbed metal atoms, and the slab's own N can be bonded to, but leaves only by way of the solid. An amine or a hydrazine gives the metal N only by breaking on the face. For crowding, species with only N, H and the metal count as a co-reactant's, whichever reactant brought their N.", "rates": "Harmonic transition-state theory, on the adsorbates' own modes less a saddle's lowest, with those under 50 cm⁻¹ raised to that, and ideal gases with their full entropy. There's no tunnelling, and equivalent paths count once. Diffusion and a molecule's landing in its adsorbed state are assumed to have no barrier. An atom joins or leaves a solid, with no barrier, as a bare adatom. On a flat face a lone one usually lies well above the solid, so the last ligand may leave more easily at a real step or island. A metal atom can also do so with one of the face's O, as at a kink, and in a further run with one halogen. Either can give etching, which may or may not be real. Where DFT's layers of a compound film's own elements, or of Al or Zn, gather into islands, atoms also pass straight between those and the solids, which can speed etching as well as growth, though a step's values are a lone adatom's. Other atoms first have to leave theirs.", "simulation": "Our own mean-field rate equations, with 15 sites a nm² and nothing fitted to measurements, ran from the clean face for up to 100 cycles. Residues can go on building up for thousands, so even a growth that isn't marked as still changing may later fall, or stop. By-products never return, one with a metal, Si or B but no C or H leaves no faster than its vapour pressure in that functional allows (where it isn't also a reactant, and the calculated solids and 100 Pa of O2 can make it up; RPBE's is often many powers of ten above the others', and can give false etching), and the face keeps its structure. In a cycle, residues stay on top and block the face, and a solid that their chemical potentials favour is only noted. The precursor was also run by itself, on the steps that all its cycles on this face share, and once more with its metal's carbides, nitrides, oxides and phosphides free to grow and one atomic layer of the film within reach. Any carbon of its own can also become graphite, with no barrier, in a third such run, and in no other. In those three its own O, and its N except on a nitride, are crowded as its other fragments are. No other solid has a surface of its own, so the model can miss the growth of an oxide that ends a real window. The cycles ended sooner only where they repeated exactly, or were very slow to integrate. Any others are marked as still changing if their deposit varied by over 5% plus 0.005 atoms a nm² in the last 30, unless they swing. A swing's mean can depend on the time steps. The metal and each calculated compound of the film's two elements can grow, with no barrier to nucleation or to mixing, though a bare metal atom reaches a compound only through its pure solid, and one atomic layer of the earlier film can react in each cycle, or in the whole of a reactant's run by itself. Many windows rest on that depth. Bare foreign adatoms that are under 1e-20 a site name no solid, unless the face also holds islands of them, or bare carbon chains.", "crowding": "A fragment's binding weakens as in DFT's layers of it, or of one with the same two or more atoms other than H, and steeply beyond the densest, which a small cell can make too sharp for a large ligand. Any other, and NH3, is raised by the layer's spreading pressure times its van der Waals footprint, and if it's volatile by at most its binding. Any attraction in DFT's layers is left out, unless single atoms gather into islands. A gas with a calculated vapour pressure counts as volatile above 1e-4 Pa, a sharp switch that can itself start or stop the growth. Only this cycle's own layers lend their curves, so another cycle on this face may crowd the same fragment differently. A molecule that may lie on top of the layer takes almost no room, so one that evaporates slowly can pile up past a layer. A metal complex's saddle is raised as its reactants are, and any other by the mean of its two sides. There are no hydrogen bonds between unlike species, so NH3 and H2O are hindered too much. In 5678 of our rev-vdW-DF2 calculations of a fragment or a saddle in a layer of another, made after this rule was chosen, the mean rise was 0.52 eV, and 0.80 eV by this rule, whose mean error was 0.50 eV (77% of the rises' mean size). 40% of those layers were of O, CO, Cl or F, and 75% on pure metals. A full layer can jam, since a step's products need their whole size in it, which can give a false lack of growth. Growth can be very sensitive to those sizes: making one residue 7% smaller cut one cycle's a hundredfold, and giving fragments that differ only in H their own sizes, in place of one, moved some onsets by over 200 K, in several functionals alike. The model also assumes that H crowds only H, that bare metal atoms crowd only each other, that a co-reactant's own O, N, halogen, Si, B, Al or Zn species crowd only each other (but for O beside a halide or oxide precursor), and that all the rest crowd each other. In DFT's layers those groups do crowd each other. The assumption stands in for a real layer's defects and for reactions on top of it, so the groups' amounts can add up to more than a real face holds. One further run has a single group. Where a layer was calculated in two cells, and its lone fragment binds more strongly in the wider one than in the narrower, that gain is left out, as is any smaller repulsion."}, "checks_against_measurements": ["This model missed our pass mark against published processes (70% of each outcome right, and temperatures within 50 K, better than guessing their median and 75% in order). So did an earlier version, whose cases guided its changes. It ran at its own doses, on flat faces, and is fitted to no case, but wasn't built blind to any. Growth counted, self-limited or not, at any temperature that the paper tried, unless one foreign solid stayed favoured. The figures are rev-vdW-DF2's. Its new cases are too few for a pass. Of 6 processes that grew the metal, it grew it in 3, but all of those are just old cases with one more dose. In 6 that grew an oxide or a nitride, it grew no metal, but nothing else either. For 7 precursors, its temperatures of decomposition were a mean 219 K from the published ones (42% of the absolute temperature; +162 K with its sign), or 120 K (23%; +40 K) if their carbon can become graphite, against 85 K for guessing their median. Many of the published ones are only upper bounds, and one is disputed. On the old cases, which are no test of the changes, it grew the metal in 19 of the 24 that did (RPBE in 4, and rev-vdW-DF2 in 2 if every adsorbate crowds every other), and wrongly in 3 of the 11 that didn't. It was off by 78 K (16%; +58 K) in 18 lowest reported temperatures of growth, against 47 K for guessing, and by 267 K (50%; +255 K) in 8 of decomposition, or 126 K (24%; +37 K) with graphite, against 86 K. Temperatures outside 50 to 650 °C count as those ends, and without graphite 9 of the 15 precursors didn't decompose below 650 °C. Most of the processes that grew the metal burn the ligands of Ru, Rh or Ir, and none confirms the model's growth from a chloride, or of a silicide or an aluminide.", "The model also missed our pass mark on published processes for Co, Cu, Ni, Pt, W and four nitrides, with no silicide or aluminide among them. They were listed beforehand, but the model was then changed after runs on closely related cycles, and a few weren't calculated. In rev-vdW-DF2 it grew the metal in 13 of 15 that did (7 if every adsorbate crowds every other, and 4 in RPBE), though two of those were only a Cu precursor's own decomposition. The count stayed at 13 until more of nitrogen's steps were added, which made it 14, but that came after these results had been seen, so the gain is no test. It grew the metal in just 2 of 12 more that had been set aside as poorer tests. It grew a conducting nitride in 2 of 10 that did, and only from 450 °C. Of 28 that gave an oxide, another nitride or nothing, it wrongly grew the conductor in 11 (4 with that crowding), and nothing in 14. With O₂ or O₃ as the only co-reactant, all 12 processes of Co, Cu, Ni and W really gave oxides, but it gave the metal in 7. It was off by a mean 122 K (23% of the absolute temperature; +89 K with its sign) in 11 lowest reported temperatures of growth, most of all on the nitrides, against 79 K for guessing their median. In 11 temperatures of decomposition, many only bounds and none on Cu or Ni, it was off by 264 K (51%; +264 K), or 135 K (26%; +84 K) with graphite, against 66 K. Those figures count as 650 °C the 2 that didn't grow below that, and the 7 that didn't decompose (1 with graphite).", "Against the tabulated enthalpies of 26 whole reactions of 12 precursors (halides, carbonyls and RuO₄), for each molecule of precursor, the mean absolute error was 1.57 eV (47% of the mean size) in rev-vdW-DF2, 1.59 (47%) in r²SCAN+rVV10, 1.94 (57%) in optB88-vdW and 1.76 (52%) in RPBE. Every one was too far uphill in every method, so the methods' spread doesn't show this error. VASP repeated three of them in all but RPBE, and was a further 0.05 to 0.36 eV uphill (2% to 13% of the error). In rev-vdW-DF2, 93 differences between them of over 0.3 eV (5.1 on average) were 15% off, and 95% had the right sign. So rev-vdW-DF2 missed our pass mark (0.5 eV and 15%). For 3 that burn two precursors' ligands, the mean absolute error was 5.53 eV (8.9% of the mean size) in rev-vdW-DF2, 4.46 (7.1%) in r²SCAN+rVV10, 5.67 (9.1%) in optB88-vdW and 4.88 (7.8%) in RPBE. So rev-vdW-DF2 missed our pass mark (the same).", "Against 15 barriers of small molecules on Ru, Rh, Ir and NiAl, derived from measurements (three are those of functionals that match molecular beams, one of them RPBE), the mean absolute error was 0.41 eV (46% of the mean size) in rev-vdW-DF2, 0.50 (55%) in r²SCAN+rVV10, 0.35 (39%) in optB88-vdW and 0.16 (18%) in RPBE. On average rev-vdW-DF2 put the 7 from the gas 0.56 eV (77%) too low, the 5 splittings on the surface 0.29 eV (31%) too low and the 3 recombinations 0.28 eV (22%) too high. In rev-vdW-DF2, 29 differences between them of over 0.2 eV (0.87 on average) were 58% off, and 86% had the right sign. So rev-vdW-DF2 missed our pass mark (0.2 eV and 25%, with differences under 50% off and 85% right in sign). RPBE met it. Trends between faces are barely tested. No measured case had a halogen, a precursor or a large ligand, or was on Mo or a silicide.", "Against 9 binding energies of H, O and small molecules on Ru, Rh and Ir, derived from measurements, the mean absolute error was 0.33 eV (29% of the mean size) in rev-vdW-DF2, 0.49 (43%) in r²SCAN+rVV10, 0.33 (29%) in optB88-vdW and 0.29 (25%) in RPBE. In rev-vdW-DF2, all of them were too strong. RPBE's error is mostly that of NH₃ and two alkanes, which it binds too weakly or not at all. In rev-vdW-DF2, 7 differences between them of over 0.2 eV (0.61 on average) were 25% off, and 100% had the right sign. So rev-vdW-DF2 missed our pass mark (0.2 eV and 25%, with differences under 50% off and 85% right in sign). Trends between faces are barely tested. No measured case had a halogen, a precursor or a large ligand, or was on Mo or a compound."], "this_network": {"fragments": 66, "steps": {"with a saddle": 92, "with no saddle on their lowest proposed path": 1, "with an estimated top": 3}, "layers": 13}, "how_steps_are_given": "All are for the bare face, and count from reactants that lie apart, so crowding changes them. A rate is the constant times each reactant's coverage, and a landing's is for one site at its dose's pressure. The lists of fastest steps rank only scissions, chosen transfers and desorption, and not additions or most other reverse steps, which may be faster.", "cycle": {"simulation": "rev-vdW-DF2's at 350 °C", "outcome": "self-limited growth", "its last cycle's balance for each Ti atom, to two figures, without traces but with side reactions, which an endless supply of gas can make huge": "Ti(C6H6)2(g) + 1.1 NH3(g) → TiN(s) + 2 C6H6(g) + 1.7 H2(g) + 0.052 N2(g)", "route": "One closed route along that cycle's net flows, for one unit of TiN. Others run beside it, so its net reaction needn't be the balance. On balance this route takes up no H2.", "net": {"reaction": "Ti(C6H6)2(g) + NH3(g) → TiN(s) + 2 C6H6(g) + 3/2 H2(g)", "electronic energy, and free energy at 200, 300 and 400 °C with each gas at 1 bar, in eV": {"rev-vdW-DF2": [-2.86, -3.92, -4.08, -4.24], "r²SCAN+rVV10": [-2.85, -3.91, -4.07, -4.23], "optB88-vdW": [-3.05, -4.11, -4.27, -4.43], "RPBE": [-2.68, -3.74, -3.9, -4.06]}}, "doses": [{"dose": "Ti(C6H6)2", "sum": "Ti(C6H6)2(g) → Ti(cyclo[CCHCHCHCHCH])(C6H6)* + 1/2 H2(g)", "steps": [{"step": "Ti(C6H6)2(g) → Ti(C6H6)2*", "rev-vdW-DF2": [-0.93, 0.0, 3.8, 3.7, 3.7], "r²SCAN+rVV10": [-1.15, 0.0, 3.8, 3.7, 3.7], "optB88-vdW": [-1.09, 0.0, 3.8, 3.7, 3.7], "RPBE": [0.44, 0.44, -5.4, -4.4, -3.6]}, {"step": "Ti(C6H6)2* → Ti(cyclo[CCHCHCHCHCH])(C6H6)* + H*", "rev-vdW-DF2": [0.05, 1.03, 2.9, 4.6, 5.8], "r²SCAN+rVV10": [-0.14, 0.95, 3.7, 5.3, 6.4], "optB88-vdW": [-0.15, 0.99, 3.4, 5.0, 6.1], "RPBE": [0.66, 1.0, 3.2, 4.8, 6.0], "bonds_at_the_saddle": "C–H 1.52 Å", "log10_prefactor": 13.6}, {"step": "2 H* → H2*", "times": "1/2", "rev-vdW-DF2": [-0.61, 0.27, 9.3, 9.9, 10.3], "r²SCAN+rVV10": [-0.36, 0.49, 7.0, 8.0, 8.7], "optB88-vdW": [-0.51, 0.43, 7.6, 8.5, 9.1], "RPBE": [-0.54, 0.39, 8.1, 8.9, 9.4], "bonds_at_the_saddle": "H–H 1.19 Å", "log10_prefactor": 12.3}, {"step": "H2* → H2(g)", "times": "1/2", "rev-vdW-DF2": [0.12, 0.12, 13.0, 13.1, 13.1], "r²SCAN+rVV10": [0.17, 0.17, 12.6, 12.7, 12.8], "optB88-vdW": [0.13, 0.13, 13.0, 13.1, 13.1], "RPBE": [-0.07, 0.0, 13.0, 13.1, 13.1], "log10_prefactor": 14.1}]}, {"dose": "NH3", "sum": "Ti(cyclo[CCHCHCHCHCH])(C6H6)* + NH3(g) → TiN(s) + 2 C6H6(g) + H2(g)", "steps": [{"step": "Ti(cyclo[CCHCHCHCHCH])(C6H6)* → Ti(C6H6)* + cyclo[CCHCHCHCHCH]*", "rev-vdW-DF2": [1.29, 1.35, -1.4, 1.1, 2.9], "r²SCAN+rVV10": [1.3, 1.32, -1.1, 1.4, 3.1], "optB88-vdW": [1.27, 1.31, -1.0, 1.5, 3.2], "RPBE": [0.44, 0.74, 5.1, 6.5, 7.5], "bonds_at_the_saddle": "Ti–C 4.32 Å", "log10_prefactor": 13.0}, {"step": "NH3(g) → NH3*", "rev-vdW-DF2": [-0.86, 0.0, 5.3, 5.2, 5.2], "r²SCAN+rVV10": [-0.93, 0.0, 5.3, 5.2, 5.2], "optB88-vdW": [-0.89, 0.0, 5.3, 5.2, 5.2], "RPBE": [-0.37, 0.0, 5.3, 5.2, 5.2]}, {"step": "NH3* → NH2* + H*", "rev-vdW-DF2": [0.78, 1.06, 2.4, 4.1, 5.2], "r²SCAN+rVV10": [0.55, 1.03, 2.7, 4.3, 5.4], "optB88-vdW": [0.64, 1.08, 2.1, 3.8, 5.0], "RPBE": [0.67, 1.1, 1.9, 3.7, 4.9], "bonds_at_the_saddle": "N–H 1.51 Å", "log10_prefactor": 13.3}, {"step": "Ti(C6H6)* + NH2* → Ti(C6H6)(NH2)*", "rev-vdW-DF2": [-1.41, 0.1, 10.8, 10.9, 11.1], "r²SCAN+rVV10": [-1.43, 0.05, 11.4, 11.4, 11.5], "optB88-vdW": [-1.36, 0.13, 10.4, 10.7, 10.9], "RPBE": [-1.07, 0.31, 8.6, 9.1, 9.5], "bonds_at_the_saddle": "Ti–N 3.37 Å", "log10_prefactor": 11.9}, {"step": "Ti(C6H6)(NH2)* → Ti(NH2)* + C6H6*", "rev-vdW-DF2": [1.73, 1.83, -5.8, -2.3, 0.1], "r²SCAN+rVV10": [1.72, 1.8, -5.5, -2.1, 0.3], "optB88-vdW": [1.59, 1.68, -4.2, -1.0, 1.2], "RPBE": [1.61, 1.77, -5.1, -1.8, 0.6], "bonds_at_the_saddle": "Ti–C 3.14 Å", "log10_prefactor": 13.7}, {"step": "Ti(NH2)* → Ti(NH)* + H*", "rev-vdW-DF2": [0.52, 0.82, 5.5, 6.8, 7.7], "r²SCAN+rVV10": [0.59, 0.92, 4.4, 5.9, 6.9], "optB88-vdW": [0.45, 0.86, 5.1, 6.4, 7.4], "RPBE": [0.52, 0.87, 5.0, 6.4, 7.3], "bonds_at_the_saddle": "N–H 1.41 Å", "log10_prefactor": 14.0}, {"step": "Ti(NH)* → TiN* + H*", "rev-vdW-DF2": [0.61, 0.74, 5.1, 6.3, 7.1], "r²SCAN+rVV10": [0.46, 0.75, 5.0, 6.2, 7.1], "optB88-vdW": [0.5, 0.77, 4.9, 6.1, 7.0], "RPBE": [0.54, 0.77, 4.8, 6.0, 6.9], "bonds_at_the_saddle": "N–H 1.45 Å", "log10_prefactor": 12.8}, {"step": "cyclo[CCHCHCHCHCH]* + H* → C6H6*", "rev-vdW-DF2": [-1.14, 0.39, 8.0, 8.8, 9.3], "r²SCAN+rVV10": [-0.93, 0.63, 5.4, 6.7, 7.5], "optB88-vdW": [-1.07, 0.56, 6.2, 7.3, 8.1], "RPBE": [-0.77, 0.53, 6.5, 7.5, 8.3], "bonds_at_the_saddle": "C–H 1.54 Å", "log10_prefactor": 12.2}, {"step": "C6H6* → C6H6(g)", "times": "2", "rev-vdW-DF2": [0.64, 0.64, 9.1, 10.1, 10.8], "r²SCAN+rVV10": [0.78, 0.78, 7.6, 8.9, 9.7], "optB88-vdW": [0.77, 0.77, 7.7, 8.9, 9.8], "RPBE": [-0.36, 0.0, 13.0, 13.1, 13.1], "log10_prefactor": 15.7}, {"step": "TiN* → TiN(s), as at a kink, with no saddle by assumption", "reaction_energy_eV": {"rev-vdW-DF2": -4.02, "r²SCAN+rVV10": -4.18, "optB88-vdW": -3.94, "RPBE": -3.71}}, {"step": "2 H* → H2*", "values": "as above"}, {"step": "H2* → H2(g)", "values": "as above"}]}]}, "competing_reactions": {"fastest_steps_of_each_reactant_and_ligand": {"Ti(C6H6)2*": [{"step": "Ti(C6H6)2* → Ti(C6H6)2(g)", "rev-vdW-DF2": [0.93, 0.93, 7.5, 9.1, 10.2], "r²SCAN+rVV10": [1.15, 1.15, 5.2, 7.2, 8.6], "optB88-vdW": [1.09, 1.09, 5.9, 7.7, 9.0], "RPBE": [-0.44, 0.0, 13.0, 13.1, 13.1], "log10_prefactor": 17.3}, {"step": "Ti(C6H6)2* → Ti(cyclo[CCHCHCHCHCH])(C6H6)* + H*", "values": "as above"}, {"step": "Ti(C6H6)2* → Ti(C6H6)* + C6H6*", "note": "Its top isn't a converged saddle, but is held where a learned potential's was.", "rev-vdW-DF2": [0.2, -7.4, -3.7, -1.1], "r²SCAN+rVV10": [0.23, 1.98, -7.0, -3.3, -0.7], "optB88-vdW": [0.05, 1.89, -6.1, -2.6, -0.1], "RPBE": [0.34, 1.82, -5.3, -2.0, 0.4], "log10_prefactor": 14.1}], "H2*": [{"step": "H2* → H2(g)", "values": "as above"}, {"step": "H2* → 2 H*", "rev-vdW-DF2": [0.61, 0.89, 2.6, 4.2, 5.2], "r²SCAN+rVV10": [0.36, 0.85, 3.1, 4.5, 5.5], "optB88-vdW": [0.51, 0.94, 2.0, 3.7, 4.8], "RPBE": [0.54, 0.94, 2.1, 3.7, 4.8], "bonds_at_the_saddle": "H–H 1.19 Å", "log10_prefactor": 11.9}], "NH3*": [{"step": "NH3* + NH* → 2 NH2*", "rev-vdW-DF2": [-0.42, 0.0, 13.0, 13.1, 13.1], "r²SCAN+rVV10": [-0.51, 0.0, 13.0, 13.1, 13.1], "optB88-vdW": [-0.43, 0.0, 13.0, 13.1, 13.1], "RPBE": [-0.42, 0.04, 12.9, 12.7, 12.5], "bonds_at_the_saddle": "N–H 1.29 Å, N–H 1.34 Å", "log10_prefactor": 13.1}, {"step": "NH3* + N* → NH2* + NH*", "rev-vdW-DF2": [-0.68, 0.15, 11.6, 11.6, 11.6], "r²SCAN+rVV10": [-0.97, 0.11, 12.0, 12.0, 11.9], "optB88-vdW": [-0.91, 0.16, 11.4, 11.5, 11.5], "RPBE": [-1.06, 0.24, 10.6, 10.8, 11.0], "bonds_at_the_saddle": "N–H 1.23 Å, N–H 1.40 Å", "log10_prefactor": 12.9}, {"step": "NH3* → NH3(g)", "rev-vdW-DF2": [0.86, 0.86, 7.0, 8.4, 9.3], "r²SCAN+rVV10": [0.93, 0.93, 6.2, 7.7, 8.8], "optB88-vdW": [0.89, 0.89, 6.7, 8.1, 9.1], "RPBE": [0.37, 0.37, 12.2, 12.7, 13.0], "log10_prefactor": 15.9}, {"step": "NH3* → NH2* + H*", "values": "as above"}], "C6H6*": [{"step": "C6H6* → C6H6(g)", "values": "as above"}, {"step": "C6H6* → cyclo[CCHCHCHCHCH]* + H*", "rev-vdW-DF2": [1.14, 1.53, -2.5, 0.1, 1.9], "r²SCAN+rVV10": [0.93, 1.57, -2.9, -0.2, 1.7], "optB88-vdW": [1.07, 1.63, -3.5, -0.8, 1.2], "RPBE": [0.77, 1.31, -0.1, 2.1, 3.6], "bonds_at_the_saddle": "C–H 1.54 Å", "log10_prefactor": 13.6}]}, "the_precursor_alone": {"about": "One dose and purge of the precursor on the clean face at 400 °C, in rev-vdW-DF2's simulation.", "gases_given_off_less_taken_up_per_nm2": {"Ti(C6H6)2(g)": -0.64, "H2(g)": 0.31, "C6H6(g)": 0.04}, "left_on_each_nm2": {"Ti(cyclo[CCHCHCHCHCH])(C6H6)*": 0.62}, "one_of_its_routes": "Ti(C6H6)2(g) → Ti(cyclo[CCHCHCHCHCH])(C6H6)* + 1/2 H2(g)", "steps": [{"step": "Ti(C6H6)2(g) → Ti(C6H6)2*", "values": "as above"}, {"step": "Ti(C6H6)2* → Ti(cyclo[CCHCHCHCHCH])(C6H6)* + H*", "values": "as above"}, {"step": "2 H* → H2*", "times": "1/2", "values": "as above"}, {"step": "H2* → H2(g)", "times": "1/2", "values": "as above"}]}, "by_thermodynamics": {"Ti(C6H6)2": {"reaction": "Ti(C6H6)2(g) → TiC(s) + 8 C(s) + 3 CH4(g)", "electronic energy, and free energy at 200, 300 and 400 °C with each gas at 1 bar, in eV": {"rev-vdW-DF2": [-5.61, -6.75, -6.97, -7.17], "r²SCAN+rVV10": [-5.92, -7.07, -7.28, -7.48], "optB88-vdW": [-5.72, -6.87, -7.08, -7.28], "RPBE": [-4.52, -5.66, -5.88, -6.07]}}, "H2": "none", "NH3": {"reaction": "NH3(g) → 3/2 H2(g) + 1/2 N2(g)", "electronic energy, and free energy at 200, 300 and 400 °C with each gas at 1 bar, in eV": {"rev-vdW-DF2": [0.84, -0.01, -0.12, -0.24], "r²SCAN+rVV10": [0.99, 0.14, 0.03, -0.09], "optB88-vdW": [0.77, -0.08, -0.19, -0.31], "RPBE": [0.8, -0.05, -0.16, -0.28]}}}, "decomposition_in_the_gas": {"method": "Single points in Gaussian bases in our DFT code, on PBE0-D3(BJ) structures, for the single steps that a search with the learned potential OrbMol-v2 found likeliest. Saddles have transition-state theory's rates, and bonds that break without one a ceiling, from rejoining at every collision. The rates are for 10 Pa of the vapour in 100 Pa of N2, and are forward ones alone, so less is lost where the products rejoin. Surfaces, chains and routes of several steps aren't counted, and can be far faster. Against 5 measured rates of silanes' and aluminium alkyls' eliminations at high pressure, the rates were off by a mean factor of 18.1 in ωB97M-V, 19.8 in PBE0-D3(BJ) and 86.0 in r²SCAN-D4. As free-energy barriers, in ωB97M-V, 8 differences between them of over 0.2 eV (0.68 on average) were 29% off, and 100% had the right sign. So ωB97M-V missed our pass mark (tenfold, with differences under 50% off and 85% right in sign). No transition metal's rate was checked, nor the slowing at low pressure. These rates aren't in the simulation.", "Ti(C6H6)2": {"fastest_at_400_°C": "Ti(C6H6)2 → Ti(C6H6) + C6H6", "doubts": ["Some of these results are doubtful; see the notes after them."], "log10 of a ceiling on the calculated channels' forward rate per second at 200, 300 and 400 °C": {"ωB97M-V": [-10.7, -5.3, -1.5], "PBE0-D3(BJ)": [-13.1, -7.3, -3.2], "r²SCAN-D4": [-14.2, -8.2, -4.0], "ωB97M(2)": [-18.5, -11.7, -7.0], "CCSD(T)": [-18.9, -12.1, -7.3]}, "notes_on_the_results": {"doubts": ["The fastest channel, Ti(C6H6)2 → Ti(C6H6) + C6H6, needs a change of spin, so its real rate may be lower by many powers of ten.", "ωB97M-V's energy of Ti(C6H6)2 → Ti(C6H6) + C6H6 is 75 kJ/mol below CCSD(T)'s 360 (both electronic), so the main value is unsure.", "The energy of Ti(C6H6)2 → Ti(C6H6) + C6H6 by ωB97M(2) lies 39 kJ/mol outside the other functionals' 286 to 318 (all electronic). Either side may be wrong."]}}, "H2": {"fastest_at_400_°C": "H2 → 2 H", "log10 of a ceiling on the calculated channels' forward rate per second at 200, 300 and 400 °C": {"ωB97M-V": [-39.8, -31.6, -25.8], "PBE0-D3(BJ)": [-38.0, -30.1, -24.5], "r²SCAN-D4": [-39.4, -31.3, -25.6], "ωB97M(2)": [-39.8, -31.6, -25.8], "CCSD(T)": [-40.2, -31.9, -26.1]}}, "NH3": {"fastest_at_400_°C": "NH3 → NH2 + H", "log10 of a ceiling on the calculated channels' forward rate per second at 200, 300 and 400 °C": {"ωB97M-V": [-38.2, -29.6, -23.6], "PBE0-D3(BJ)": [-36.8, -28.6, -22.7], "r²SCAN-D4": [-36.3, -28.1, -22.3], "ωB97M(2)": [-38.4, -29.8, -23.8], "CCSD(T)": [-37.9, -29.4, -23.5]}}}}, "simulated_growth": {"about": "Simulated every 25 °C. Growth is the metal's atoms a nm² in the last cycle, and counts from 0.15. It's unlimited, as in chemical vapour deposition, if it's over 30 or if a dose of the precursor by itself still deposits over a quarter as much after 200 to 1,900 s of it, on the shared steps, which lack any traps or routes that this cycle's add. That deposit may then still be changing, by tenfold or more. What one reactant deposits otherwise is named at about that share, and etching is a net loss of the metal. Such rates assume an endless supply of gas. Self-limited growth needn't be saturated, since the cycle may clear the residues that stop a reactant by itself. A window is where growth is self-limited, the metal's share of the deposit is within 9 at.% of the film's, the precursor doesn't go on depositing with its residues, and no foreign solid is named. One is named only if it's favoured at the end of every dose (in unlimited growth, of the precursor's), among the elements and the incomplete set of compounds, nearly all binary, that were calculated. The face also has to hold over one atom a nm² of each of its foreign elements, even if only in whole ligands, so a solid may be favoured within a window too. Of several, the one that gains most for each of its atoms is named, though another may be more stable. Wherever growth passed those tests as self-limited, up to five cycles were also run with the precursor's dose 100 times as long, and likewise with that of any co-reactant with Al or Zn. The precursor's part of a deposit is its metal, and that co-reactant's is all the rest. Unless that part was then under 4.5 atoms a nm², or under 7.5 times the usual growth, whole runs followed with the dose 10 and 100 times as long, and one that swings gives its mean. A rise from one length to the next is steep if each usual dose's length adds over 0.15 atoms a nm², and over a quarter of the usual growth. Growth doesn't count as self-limited where that part passes 45 atoms a nm² (80 for the precursor on a metal, with a co-reactant of Si or B, or with one of Al or Zn where the precursor alone deposits under 0.15) with or after a steep rise, even if it then levels off. Where the hundredfold dose gave under 45, but over 13.5 and over 22.5 times the usual growth, a dose 1,000 times as long was run too, which counts only if its own rise is steep. All those runs start from the clean face, which a longer dose can poison sooner, so a rise can be missed. The amounts are given up to 400 °C, and not for the further runs. All four functionals put every checked deposition from a halide, a carbonyl or RuO4 too far uphill, by about half of its enthalpy's mean size, so a lack of growth, or etching, may be false even where they agree.", "doubt": "On a nitride the model has only some of the states through which a real cycle may run, and the metal has to lose its halogens and organic ligands before it joins the film. That can decide the outcome, so a lack of growth may be false. Any metal from the precursor by itself grows at this compound face's rates, though it would soon cover the face, so such growth may be false. The precursor's carbon has no sink in the model's main runs, so any that stays shuts the face, and limits the growth by assumption. A lack of deposition by the precursor alone, or a window's upper end, is therefore no sign that it's stable. In the other limit, if its carbon can also become graphite with no barrier, which may be too easy, the precursor alone first goes on depositing at 475 °C in rev-vdW-DF2. Only bare C atoms and chains become graphite, so any other fragments can jam the face, and delay that by over 100 K. ", "rev-vdW-DF2": {"outcomes": {"50 to 275 °C": "no growth of TiN", "300 to 375 °C": "self-limited growth", "400 °C": "no growth of TiN", "425 to 600 °C": "unlimited growth, with solid TiC favoured", "625 °C": "unlimited growth", "650 °C": "unlimited growth; the precursor by itself deposits more if its residues can form TiC"}, "°C": [100, 150, 200, 250, 400], "Ti in a cycle": [0, 0, 0, 0.012, 0.17, 0.34, 0.15], "N in a cycle": [0, 0, 0, 0.012, 0.17, 0.34, 0.15], "Ti from the precursor alone, with no sink for its carbon": [0, 0, 0, 0, 0, 0, 0.025], "Ti from the precursor alone, if its residues can form solids, and its carbon graphite, with no barrier": [0, 0, 0, 0, 0, 0, 0.025], "C left in broken ligands by its first dose": [3.9, 4.5, 4.6, 4.7, 4.6, 4.3, 3.8], "at_275_°C_where_the_cycles_give_no_growth": {"left_on_each_nm2": {"Ti(C6H6)(NH2)*": 1.8}, "most_limiting_step": "Ti(C6H6)(NH2)* → Ti(NH2)* + C6H6*, in the dose and purge of NH3. Its barrier on the bare face is 1.83 eV. Made ten times faster both ways, it raises the growth a few cycles later from 0.056 to 0.27, the most of 16 tried that pile up no residue. Over the last 20 of 200 more cycles the mean growth is 0.27 with that haste, and 0.056 without."}}, "r²SCAN+rVV10": {"outcomes": {"50 to 275 °C": "no growth of TiN", "300 to 350 °C": "self-limited growth", "375 to 450 °C": "no growth of TiN", "475 to 600 °C": "unlimited growth, with solid TiC favoured", "625 to 650 °C": "unlimited growth, with solid TiC favoured; the precursor by itself deposits more if its residues can form TiC"}, "°C": [100, 150, 200, 250, 400], "Ti in a cycle": [0, 0, 0, 0.023, 0.49, 0.33], "N in a cycle": [0, 0, 0, 0.023, 0.49, 0.33], "Ti from the precursor alone, with no sink for its carbon": [0, 0, 0, 0, 0, 0, 0], "Ti from the precursor alone, if its residues can form solids, and its carbon graphite, with no barrier": [0, 0, 0, 0, 0, 0, 0], "C left in broken ligands by its first dose": [9.6, 9.6, 9.6, 9.6, 9.6, 9.6, 8.4], "at_275_°C_where_the_cycles_give_no_growth": {"left_on_each_nm2": {"Ti(C6H6)(NH2)*": 2.3, "NH*": 1.4}, "most_limiting_step": "Ti(C6H6)(NH2)* → Ti(NH2)* + C6H6*, in the dose and purge of NH3. Its barrier on the bare face is 1.80 eV. Made ten times faster both ways, it raises the growth a few cycles later from 0.13 to 0.75, the most of 16 tried that pile up no residue. Over the last 20 of 200 more cycles the mean growth is 0.75 with that haste, and 0.13 without."}}, "optB88-vdW": {"outcomes": {"50 to 225 °C": "no growth of TiN", "250 to 475 °C": "self-limited growth", "500 to 525 °C": "growth; the deposit rises steeply with a longer dose of Ti(C6H6)2, to several layers", "550 to 600 °C": "unlimited growth, with solid TiC favoured", "625 to 650 °C": "unlimited growth, with solid TiC favoured; the precursor by itself deposits more if its residues can form TiC"}, "°C": [100, 150, 200, 250, 400], "Ti in a cycle": [0, 0, 0.0057, 0.26, 1.1, 1.3], "N in a cycle": [0, 0, 0.0057, 0.26, 1.1, 1.3], "Ti from the precursor alone, with no sink for its carbon": [0, 0, 0, 0, 0, 0, 0], "Ti from the precursor alone, if its residues can form solids, and its carbon graphite, with no barrier": [0, 0, 0, 0, 0, 0, 0], "C left in broken ligands by its first dose": [9.6, 9.6, 9.6, 9.6, 9.6, 9.1, 8.0], "at_225_°C_where_the_cycles_give_no_growth": {"left_on_each_nm2": {"Ti(C6H6)(NH2)*": 2.5, "NH*": 0.74}, "most_limiting_step": "Ti(C6H6)(NH2)* → Ti(NH2)* + C6H6*, in the dose and purge of NH3. Its barrier on the bare face is 1.68 eV. Made ten times faster both ways, it raises the growth a few cycles later from 0.046 to 0.36, the most of 14 tried that pile up no residue. Over the last 20 of 200 more cycles the mean growth is 0.36 with that haste, and 0.046 without."}}, "RPBE": {"outcomes": {"50 to 650 °C": "no growth of TiN"}, "°C": [100, 150, 200, 250, 400], "Ti in a cycle": [0, 0, 0, 0, 0, 0, 0], "N in a cycle": [0, 0, 0, 0, 0, 0, 0], "Ti from the precursor alone, with no sink for its carbon": [0, 0, 0, 0, 0, 0, 0], "Ti from the precursor alone, if its residues can form solids, and its carbon graphite, with no barrier": [0, 0, 0, 0, 0, 0, 0], "C left in broken ligands by its first dose": [0, 0, 0, 0, 0, 0, 0], "at_400_°C_where_the_cycles_give_no_growth": {"left_on_each_nm2": {}}}, "rev-vdW-DF2, if every adsorbate crowds every other": {"50 to 275 °C": "no growth of TiN", "300 to 400 °C": "self-limited growth", "425 °C": "no growth of TiN", "450 to 575 °C": "unlimited growth, with solid TiC favoured", "600 to 650 °C": "unlimited growth"}}, "one_simulated_cycle": {"about": "Only the largest amounts are given.", "doses": [{"dose": "Ti(C6H6)2", "gases_given_off_less_taken_up": {"Ti(C6H6)2(g)": -0.63, "H2(g)": 0.35, "C6H6(g)": 0.038, "NH3(g)": 0.01}, "left_after_its_purge": {"Ti(cyclo[CCHCHCHCHCH])(C6H6)*": 0.63}, "change_in_solids": {"TiN(s)": 0.034}}, {"dose": "H2", "gases_given_off_less_taken_up": {"Ti(C6H6)2(g)": 0.29, "H2(g)": -0.12, "C6H6(g)": 0.033}, "left_after_its_purge": {"Ti(cyclo[CCHCHCHCHCH])(C6H6)*": 0.34}, "change_in_solids": {"TiN(s)": 0.024}}, {"dose": "NH3", "gases_given_off_less_taken_up": {"C6H6(g)": 0.6, "NH3(g)": -0.39, "H2(g)": 0.34, "N2(g)": 0.018}, "left_after_its_purge": {"Ti(C6H6)(NH2)*": 0.08}, "change_in_solids": {"TiN(s)": 0.28}}]}, "simulated_window_up_to_400_°C": {"rev-vdW-DF2": "300 to 375 °C", "optB88-vdW": "250 to 400 °C", "RPBE": "none", "rev-vdW-DF2, if every adsorbate crowds every other": "300 to 400 °C", "what the precursor's own deposition leaves of each window if its carbon can also become graphite with no barrier": {"rev-vdW-DF2": "300 to 375 °C", "optB88-vdW": "250 to 400 °C"}, "caveat": "Within rev-vdW-DF2's window, a long dose of the precursor by itself favours solid TiC. It might go on decomposing on that solid, which the model can't show, so a real window may end far lower."}}